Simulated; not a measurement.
{"formula": "Sc6ZnAs2", "space_group": "P-62m", "property": "magnetic ground state among collinear orders", "method": {"name": "r²SCAN", "program": "dft", "known_error": "On metals with no moment on V to Ni or in an f shell in our tests, it told rightly whether a magnet has a net moment or is an antiferromagnet in 4 of 7, gave moments to 7 of 18 that have no magnetic order, and made weak magnets' moments several times too large. Its competing phases and elements may have used any of our builds. Put on one zero, their energies agreed within 0.13 meV per atom in nine of ten, but about one magnetic run in fifty ended in another state."}, "notes": ["The moments are spins alone, and a site's is that within a sphere whose radius is about 0.4 of its atom's shortest bond.", "A label such as Sc1 counts that element's sites, in the structure's order.", "The polarisation is averaged over about 0.1 eV.", "r²SCAN can give a metal moments that are too large, or that the real one lacks, and can choose the wrong order."], "caution": "Some of these results are doubtful; see the notes after them.", "structure": {"cell": {"a": 7.332, "c": 3.978}, "sites": [["Sc", "3f", 0.4136, 0, 0], ["Sc", "3g", 0.7488, 0, 0.5], ["Zn", "1a", 0, 0, 0], ["As", "2d", "1/3", "2/3", 0.5]], "relaxed_in": "r²SCAN", "starting_structure": "a calculated one from the Alexandria database"}, "values": {"magnetic_order": "ferromagnetic", "kind_of_order_is_decided_in_this_method": true, "net_moment_μB_per_formula_unit": 6.23, "magnetisation_T": 0.39, "site_moments_μB": {"Sc1": 0.65, "Sc2": 0.5, "As": -0.04}, "spin_polarisation_at_fermi_level_percent": 60, "list_of_orders": [{"order": "parallel spins", "energy_meV_per_magnetic_atom": 0}, {"order": "spins opposed in 2/3 of the Sc1–Sc2 pairs at 3.16 Å, 2/3 of the Sc1–Sc1 pairs at 3.83 Å, none at 3.98 Å and none of the Sc2–Sc2 pairs at 3.98 Å (0.2 to 0.5 μB on Sc)", "energy_meV_per_magnetic_atom": 38}, {"order": "spins opposed in 2/3 of the Sc1–Sc1 pairs at 3.83 Å and none at 3.98 Å (0.3 μB on only half of the Sc)", "energy_meV_per_magnetic_atom": 51}]}, "ground_state": {"method": "r²SCAN", "program": "dft", "energy_above_hull_meV_per_atom": 30}, "notes_on_the_results": {"notes": ["By their coarse meshes of k-points, the list's energies can be several meV off.", "This is the lowest state found from 11 collinear starts. The list's distances and energies, per Sc, are from rougher runs with fewer k-points, on the structure relaxed from parallel spins. With the two compared states relaxed and with the full k-points, the best other state lies 34 meV per Sc higher. The list leaves out further states, from +55 up."]}}